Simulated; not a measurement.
{"fragment": "CH3NCH", "formula": "C2H4N", "face": "ZrSi₂(021)", "about": "Part of a network of reactions for the thermal atomic layer deposition of ZrSi2 on itself. The slab was cut from the crystal at rev-vdW-DF2's lattice (a = 3.698, b = 14.789, c = 3.674 Å), and is 8.9 Å thick, with its lowest 56% of atoms held and Si outermost. In rev-vdW-DF2 it had the lowest surface energy, by only 2.8%, of 36 endings of 9 low-index faces that aren't polar, each in its smallest cell, at chemical potentials midway between those of the film's equilibria with its two neighbouring solids. In rev-vdW-DF2's tests of this slab with Cl, CO and an adatom, a finer k-mesh than the energies' moved an energy of adsorption by up to 0.02 eV (1.3%), a wider cell (where the site was the same) by 0.03 eV (2.3%), and more held layers by 0.10 eV (7.1%), where the percentages are of those energies' mean size. By rev-vdW-DF2's static energies this ending would take up more Si even at the film's Si-poor limit, so a lone fragment here binds to a face that would probably be partly covered.", "method": "Plane-wave PAW DFT. rev-vdW-DF2 made the structures and vibrations, from starts that learned potentials proposed, and r²SCAN+rVV10, optB88-vdW and RPBE are single points on those structures. optB88-vdW is close kin to rev-vdW-DF2, so their agreement shows little, and RPBE has no dispersion, so it binds large fragments too weakly. A star marks what is adsorbed. Each fragment is alone in its cell on a clean face, where a film that grows is crowded and rough. Energies are electronic, with no zero-point energy unless they say so. The slab is Zr18Si36, with its lowest 30 atoms held, in a cell of 0.92 nm² by 25 Å, with a dipole correction. Its k-mesh is 2×2 shifted for structures and 3×3 for energies, which are extrapolated from a Gaussian smearing of 0.2 eV. Each energy had a search for lower electronic states. rev-vdW-DF2's also tested for a magnet, and the other methods have spin only where it found one. Free molecules and solids were relaxed in rev-vdW-DF2 too, in cells and meshes of their own, and each method has one cutoff for them and the slab. Atoms count as bonded within 1.22 times the sum of their covalent radii plus 0.1 Å, and hollows of different stacking aren't told apart. Wavenumbers are with the slab held still, so by the reduced mass the stretch of a bond to one of its atoms is too low, by up to about half where that atom is much the lighter.", "search": "The learned potential PET-MAD relaxed 112 starts, which were made by docking it at random sites. It then tried 64 changes to the lowest. Another learned potential relaxed 144 more starts. DFT relaxed 5 of the proposed structures.", "known_errors": ["Against 9 binding energies of H, O and small molecules on Ru, Rh and Ir, derived from measurements, the mean absolute error was 0.33 eV (29% of the mean size) in rev-vdW-DF2, 0.49 (43%) in r²SCAN+rVV10, 0.33 (29%) in optB88-vdW and 0.29 (25%) in RPBE. In rev-vdW-DF2, all of them were too strong. RPBE's error is mostly that of NH₃ and two alkanes, which it binds too weakly or not at all. In rev-vdW-DF2, 7 differences between them of over 0.2 eV (0.61 on average) were 25% off, and 100% had the right sign. So rev-vdW-DF2 missed our pass mark (0.2 eV and 25%, with differences under 50% off and 85% right in sign). Trends between faces are barely tested. No measured case had a halogen, a precursor or a large ligand, or was on Mo or a compound.", "A random 75 early fragments were searched again, about three times as hard and from another seed. In rev-vdW-DF2 that found a state over 0.1 eV lower (3% of a mean formation energy) in 6 of them, by at most 0.8 eV. The larger ones among them had had about 50 to 65 starts on PET-MAD, where later ones have 112."], "formation_energy_eV": {"reaction": "2 CH4(g) + NH3(g) → CH3NCH* + 3.5 H2(g)", "rev-vdW-DF2": 1.59, "r²SCAN+rVV10": 1.88, "optB88-vdW": 1.51, "RPBE": 2.56, "range": "1.05 eV, 56% of their mean size (0.37 eV without RPBE)", "signs": "agree"}, "in_rev-vdW-DF2": {"bonded": "C to 1 Si; N to 1 Zr", "bonds_to_the_slab_Å": {"C1–Si(s)": [1.89], "N3–Zr(s)": [2.31]}, "own_bonds_Å": {"C1–H2": 1.11, "C1–N3": 1.3, "N3–C4": 1.46, "C4–H5": 1.1, "C4–H6": 1.1, "C4–H7": 1.1}, "bader_charge_e": -0.8, "bader_charges_e": {"C1": -0.02, "H2": 0.04, "N3": -1.21, "C4": 0.32, "H5": 0.01, "H6": 0.03, "H7": 0.03}, "work_function_eV": {"clean": 4.95, "with_it": 4.18}, "d_band_centre_of_the_bonded_atoms_when_clean_eV": 1.31, "largest_move_of_a_slab_atom_Å": 0.28, "poses_and_their_eV_above_it_on_the_structures_mesh": [["C to 1 Si; N to 1 Zr", 0.0], ["C to 1 Si and 1 Zr; N to 1 Si and 1 Zr", 0.21], ["C to 1 Si and 1 Zr; N to 1 Si and 1 Zr", 0.24], ["C to 1 Si and 1 Zr; N to 1 Si and 1 Zr", 0.33], ["C to 2 Zr; N to 1 Si and 1 Zr", 0.43]], "structure_Å": "C1 0.00 0.00 1.14; H2 0.49 -0.32 2.08; N3 -1.08 0.72 1.19; C4 -1.64 1.11 2.48; H5 -1.03 0.72 3.31; H6 -1.69 2.21 2.54; H7 -2.66 0.72 2.56; Si(s) 0.65 -0.44 -0.57; Zr(s) -1.75 1.17 -0.98"}, "run_times": ["a search for a fragment's poses with the learned potential PET-MAD (61 atoms): 279 s on 16 vCPUs (AMD EPYC).", "relaxations with a learned potential, and not DFT (61 atoms): 19 s on one shared H100.", "rev-vdW-DF2 relaxation of a slab, 6 runs (54 to 61 atoms): 18 to 115 s each on 16 vCPUs (AMD EPYC, Intel Xeon).", "rev-vdW-DF2 single point on a slab, with a search for lower electronic states, 3 runs (54 to 61 atoms): 11 to 452 s each on 16 vCPUs (AMD EPYC, Intel Xeon).", "r²SCAN+rVV10 single point on a slab, with a search for lower electronic states, 2 runs (54 to 61 atoms): 62 to 105 s each on 16 vCPUs (AMD EPYC, Intel Xeon).", "optB88-vdW single point on a slab, with a search for lower electronic states, 2 runs (54 to 61 atoms): 50 to 134 s each on 16 vCPUs (Intel Xeon).", "RPBE single point on a slab, with a search for lower electronic states, 2 runs (54 to 61 atoms): 16 to 63 s each on 16 vCPUs (AMD EPYC, Intel Xeon).", "rev-vdW-DF2 force constants of an adsorbate by finite differences in the DFT code, 2 runs (61 atoms): 359 to 980 s each on 16 vCPUs (Intel Xeon)."]}